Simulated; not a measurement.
{"film": "amorphous AlN", "guest": "Co", "charge": "0", "method": "Plane-wave PAW DFT in our DFT code, at Γ, in fixed periodic cells with one added atom of the guest. Many starts were proposed by a learned potential, and r²SCAN found every structure here, with a cutoff of 330 eV, coarse grids and a held total spin. Energies are single points at those structures, with a free spin and the program's search for lower electronic states, in r²SCAN, r²SCAN+rVV10 and PBEsol at 570 eV, and in HSE06 and DD-PBE0 at 510 eV. (The cutoffs are smooth, and the program's warnings quote their upper ends, 10% higher.) Another method may prefer another site, spin or path than r²SCAN's. DD-PBE0 is PBE0 with 1/ε∞ of exact exchange, here 0.23. A full shell with a wide gap was tested for a magnetic state only in r²SCAN. There is no spin–orbit coupling, and no thermal or zero-point term. A cell's highest filled and lowest empty Kohn–Sham levels are given where they lie at the guest, shifted for its images, which can put them outside the gap.", "cells": "The film is modelled by 6 periodic cells, with no surface, which were chosen from 12 for a low energy and a wide gap. First the learned potential PET-MAD-S 1.6 quenched them from the melt at a median rate of about 100 K/ps, with springs to keep hot anions from pairing. r²SCAN, in an earlier build of our DFT code, then aged each by keeping whichever of over 100 local disturbances lowered it, and r²SCAN+rVV10 relaxed it to zero stress. This record uses 3 of them.", "check_against_measurements": "This film and charge haven't been checked. In the method's main check, which it missed, singly charged ions' barriers in SiO₂ and As₂Se₃ were about a quarter too low. Six looser comparisons were from 56% too low to 31% too high, and four disputed or doubtful measurements were missed by factors of 2 to 9.", "known_errors": "Cells' barriers scatter by a median 21% of their mean. A missed chain leaves a barrier too high, and a missed site too low. Searched twice as hard from another seed, 11 barriers under 2.8 eV moved by a mean of 7% (37% at worst). Higher ones are usually too high: 11 moved by a mean of 12% (39% at worst), mostly downwards. The RPA, at r²SCAN's structures, differed from 113 full shells' barriers by a mean of 4%, and VASP's r²SCAN from 14 barriers by 1%. In cells four times as large, 9 barriers at charge +1 moved by a mean of 1.4%, and 3 other saddles weren't found again. Real films have rarer and deeper traps, and other defects, than a few small cells do.", "film_alone": {"atoms_in_a_cell": {"Al": 54, "N": 54}, "density_g_per_cm3": 3.11, "r²SCAN_permittivity_at_Γ_as_a_median_of_three_cells": {"static": 9.71, "optical": 4.26}, "gap_at_Γ_eV": {"r²SCAN": 2.81, "r²SCAN+rVV10": 2.77, "PBEsol": 2.27, "HSE06": 3.54, "DD-PBE0": 4.12}}, "definitions": "A cell's barrier is the highest top on the lowest chain of hops found that takes the guest from its lowest site to a site at least 10 Å away, and counts from the lowest site. The search, in r²SCAN, pulled the guest from the low sites in many directions, ran elastic bands between some of them, converged the saddles that mattered, and relaxed to both sides of each. The other methods were run only at the first site and r²SCAN's one or two highest tops, so they can miss their own highest. It's that atom's own barrier, with no field and no other defect. The charge is the whole cell's, and the barrier has no correction for its images. The film's strain energy is that of its atoms as they stand, with the guest taken away, over the untouched film. Its lasting change compares the last site with the first, each emptied and relaxed. Two of the film's atoms count as bonded up to 0.33 Å over their covalent radii's sum, unless both are Si, Ge, B or P and they share two or more N, O or C neighbours. A bond is listed as broken or made only if their distance also changes by over 0.5 Å, and a metal's contacts with metals, Si or Ge aren't listed.", "this_charge's_mean_energy_over_the_stablest_at_mid-gap_eV": {"r²SCAN": 0.2, "HSE06": 0.69}, "mean_barrier_eV": {"r²SCAN": 2.63, "r²SCAN+rVV10": 2.65, "PBEsol": 2.61, "HSE06": 2.6, "DD-PBE0": 2.6}, "methods_spread_percent_of_r²SCAN's": 2, "methods_agree_on_the_cells'_order": true, "rates": {"about": "log₁₀ of the rate a second of such a move, from each method's mean barrier, with an assumed prefactor of 10¹³ a second, no field, and the film and the charge unchanged. An error of 0.2 eV is 1.5 powers of ten at 400 °C.", "100 °C": {"r²SCAN": -22.5, "r²SCAN+rVV10": -22.8, "PBEsol": -22.3, "HSE06": -22.1, "DD-PBE0": -22.1, "r²SCAN's_slowest_and_fastest_cells": [-28.3, -16.8]}, "400 °C": {"r²SCAN": -6.7, "r²SCAN+rVV10": -6.8, "PBEsol": -6.5, "HSE06": -6.5, "DD-PBE0": -6.5, "r²SCAN's_slowest_and_fastest_cells": [-9.9, -3.5]}}, "by_cell": {"cell 1": {"search": "7 paths that a learned potential proposed, 416 pulls and 17 bands met 101 sites and 28 converged saddles, in 10,521 force calls, of which the last 3,952 gained little or nothing.", "barrier_eV": {"r²SCAN": 2.21, "r²SCAN+rVV10": 2.21, "PBEsol": 2.26, "HSE06": 2.22, "DD-PBE0": 2.23}, "r²SCAN": {"lowest_site": {"film's_bonds_changed": {"broken": {"Al–N": 1}, "made": {"Al–N": 1}}, "neighbours_Å": "N 1.88, N 1.96, Al 2.17, N 2.29, Al 2.64", "guest's_Bader_charge_e": -0.29, "cell's_moment_μB": 1.0, "guest's_Hirshfeld_moment_μB": 1.13, "highest_filled_level": {"over_the_film's_valence_edge_eV": 1.1, "share_on_the_guest": 0.64}, "lowest_empty_level": {"over_the_film's_valence_edge_eV": 2.68, "share_on_the_guest": 0.78}, "film's_strain_energy_eV": 2.29, "atoms_within_3.6_Å_of_the_guest_xyz": "N 0.86 1.67 0.12; N -1.19 -1.54 0.11; Al -1.53 0.03 -1.54; N 1.24 -0.73 1.79; Al 2.21 0.61 1.00; Al -0.07 -2.11 1.46; Al 1.69 0.01 -2.03; Al -2.81 -0.78 0.75; N 2.93 0.14 -0.66; Al 0.17 2.66 1.47; Al 0.77 2.73 -1.42; Al 0.13 -0.14 3.21; N -0.51 1.54 2.79; N -3.28 -0.05 -0.94; N -1.16 0.55 -3.18; Al -1.54 -3.00 -1.02"}, "highest_top": {"distance_from_the_lowest_site_Å": 4.8, "film's_bonds_changed_since_then": {"broken": {"Al–N": 3}, "made": {"Al–N": 3}}, "neighbours_Å": "N 1.80, N 2.00, Al 2.20, Al 2.31, Al 2.71, Al 3.04", "guest's_Bader_charge_e": -0.23, "cell's_moment_μB": 1.0, "guest's_Hirshfeld_moment_μB": 1.27, "highest_filled_level": {"over_the_film's_valence_edge_eV": 0.77, "share_on_the_guest": 0.6}, "lowest_empty_level": {"over_the_film's_valence_edge_eV": 2.05, "share_on_the_guest": 0.33}, "film's_strain_energy_eV": 3.67, "atoms_within_3.6_Å_of_the_guest_xyz": "N -0.17 0.71 -1.65; N -1.97 -0.22 0.29; Al 2.12 -0.59 -0.07; Al -1.65 1.50 -0.58; Al 0.76 2.47 0.83; Al -1.54 -1.01 2.02; N -0.83 -2.55 -1.33; N -1.01 2.81 0.49; Al 0.35 -3.02 0.09; Al 0.97 2.13 -1.97; Al -2.42 -1.62 -0.95; N 2.46 -0.61 1.79; N -0.49 -2.57 1.83; N -0.56 0.14 3.18; N 2.13 -2.43 -0.30; Al -1.52 0.57 -2.98; N 1.86 2.90 -0.62; N 3.26 0.20 -1.26; Al 1.49 0.03 3.22"}, "hops": [{"top_eV": 1.5, "neighbours_at_the_top_Å": "N 2.11, Al 2.33, Al 2.42, N 2.43, N 2.44, Al 2.46, N 2.52, Al 2.62, Al 2.79", "next_site_eV": 0.95, "neighbours_there_Å": "N 2.08, N 2.14, Al 2.37, N 2.39, Al 2.42, Al 2.44, Al 2.53, Al 2.58", "guest_moves_Å": 2.2, "film's_largest_move_Å": 1.3, "lesser_sites_passed": 1}, {"top_eV": 1.94, "top_is": "the highest point of a pull or a band, as no saddle converged", "neighbours_at_the_top_Å": "N 1.97, N 2.10, N 2.19, Al 2.24, Al 2.28, Al 2.34", "next_site_eV": 0.44, "neighbours_there_Å": "N 1.90, N 1.92, Al 2.52, Al 2.83", "guest_moves_Å": 2.7, "film's_largest_move_Å": 1.8, "lesser_sites_passed": 7}, {"top_eV": 2.21, "neighbours_at_the_top_Å": "N 1.80, N 2.00, Al 2.20, Al 2.31, Al 2.71, Al 3.04", "next_site_eV": 0.57, "neighbours_there_Å": "N 1.89, N 1.97, N 2.25, Al 2.39, Al 2.40, Al 2.42, Al 2.48", "guest_moves_Å": 3.6, "film's_largest_move_Å": 1.3, "lesser_sites_passed": 4}, {"top_eV": 1.14, "neighbours_at_the_top_Å": "N 1.90, N 2.02, Al 2.31, Al 2.37, Al 2.49", "next_site_eV": 0.98, "neighbours_there_Å": "N 2.08, N 2.09, N 2.10, N 2.18, Al 2.21, Al 2.37, Al 2.39", "guest_moves_Å": 2.3, "film's_largest_move_Å": 0.5, "lesser_sites_passed": 1}, {"top_eV": 1.79, "neighbours_at_the_top_Å": "N 1.90, N 1.99, Al 2.27, Al 2.38, Al 2.41, Al 2.96", "next_site_eV": 0.0, "neighbours_there_Å": "N 1.88, N 1.96, Al 2.17, N 2.29, Al 2.64", "guest_moves_Å": 3.7, "film's_largest_move_Å": 0.8, "lesser_sites_passed": 1}], "film's_bonds_changed_at_the_end": "none", "lasting_change_in_the_film_eV": 0.0}}, "cell 2": {"search": "9 paths that a learned potential proposed, 236 pulls and 15 bands met 119 sites and 31 converged saddles, in 7,892 force calls, of which the last 3,760 gained little or nothing.", "barrier_eV": {"r²SCAN": 2.63, "r²SCAN+rVV10": 2.66, "PBEsol": 2.72, "HSE06": 2.52, "DD-PBE0": 2.53}, "r²SCAN": {"lowest_site": {"film's_bonds_changed": {"broken": {"Al–N": 4}, "made": {"Al–N": 2}}, "neighbours_Å": "N 1.89, N 1.91, Al 2.34, Al 2.39, Al 2.40, N 2.42", "guest's_Bader_charge_e": -0.37, "cell's_moment_μB": 1.0, "guest's_Hirshfeld_moment_μB": 1.06, "highest_filled_level": {"over_the_film's_valence_edge_eV": 1.26, "share_on_the_guest": 0.71}, "lowest_empty_level": {"over_the_film's_valence_edge_eV": 2.6, "share_on_the_guest": 0.78}, "film's_strain_energy_eV": 2.39, "atoms_within_3.6_Å_of_the_guest_xyz": "N 0.07 0.77 -1.72; N -0.59 -0.82 1.62; Al 2.25 0.64 -0.08; Al -1.78 0.95 -1.28; Al 1.35 -1.87 -0.66; N -0.49 2.16 0.98; Al -0.68 0.97 2.38; Al -2.36 -1.30 0.96; N 2.65 -1.08 0.42; N -2.93 0.28 0.14; Al 0.29 -0.68 -2.90; Al 1.04 3.06 0.60; Al 1.30 2.13 -2.31; Al 0.00 -2.29 2.57; N 2.00 -1.50 -2.43; N 2.64 2.00 1.14"}, "highest_top": {"distance_from_the_lowest_site_Å": 2.3, "film's_bonds_changed_since_then": {"broken": {"Al–N": 3}, "made": {"Al–N": 5}}, "neighbours_Å": "N 1.85, N 1.96, Al 2.17, Al 2.27, Al 2.39, Al 2.79", "guest's_Bader_charge_e": -0.37, "cell's_moment_μB": 1.0, "guest's_Hirshfeld_moment_μB": 1.01, "highest_filled_level": {"over_the_film's_valence_edge_eV": 1.26, "share_on_the_guest": 0.75}, "film's_strain_energy_eV": 2.37, "atoms_within_3.6_Å_of_the_guest_xyz": "N 0.79 1.67 -0.14; N 0.53 -1.66 -0.89; Al -0.08 -0.39 -2.13; Al 0.47 0.76 2.09; Al 0.89 -1.90 1.14; Al -0.81 2.53 -0.66; Al -2.51 0.45 1.13; N -2.43 -1.30 0.49; N -2.44 1.71 -0.32; N -1.33 0.85 2.57; N 0.82 -0.90 2.82; N -1.69 0.14 -2.83; Al 2.67 1.83 -0.65; N 1.01 0.71 -3.21; Al 2.33 -2.40 -1.02; Al 1.19 3.16 0.99"}, "hops": [{"top_eV": 2.63, "neighbours_at_the_top_Å": "N 1.85, N 1.96, Al 2.17, Al 2.27, Al 2.39, Al 2.79", "next_site_eV": 0.72, "neighbours_there_Å": "N 1.83, N 1.91, Al 2.28", "guest_moves_Å": 3.3, "film's_largest_move_Å": 1.6, "lesser_sites_passed": 5}, {"top_eV": 2.12, "neighbours_at_the_top_Å": "N 2.00, N 2.08, Al 2.18, N 2.33, Al 2.34, Al 2.38, Al 2.46, Al 2.52, N 2.54", "next_site_eV": 1.0, "neighbours_there_Å": "N 1.95, N 2.00, N 2.14, Al 2.25, Al 2.44, Al 2.59", "guest_moves_Å": 2.7, "film's_largest_move_Å": 2.1, "lesser_sites_passed": 1}, {"top_eV": 2.07, "neighbours_at_the_top_Å": "N 1.76, N 1.98, Al 2.29, N 2.30, Al 2.35, Al 2.39", "next_site_eV": 0.85, "neighbours_there_Å": "N 1.84, N 1.87, Al 2.21, Al 2.25, N 2.34", "guest_moves_Å": 0.6, "film's_largest_move_Å": 1.8}, {"top_eV": 2.2, "neighbours_at_the_top_Å": "N 1.80, N 2.11, Al 2.17, Al 2.25", "next_site_eV": 0.74, "neighbours_there_Å": "N 1.91, N 2.02, Al 2.36, N 2.39, Al 2.44, Al 2.74", "guest_moves_Å": 2.5, "film's_largest_move_Å": 2.1, "lesser_sites_passed": 3}, {"top_eV": 2.57, "neighbours_at_the_top_Å": "N 2.09, N 2.22, Al 2.22, Al 2.29, N 2.44, Al 2.60", "next_site_eV": 1.02, "neighbours_there_Å": "N 1.83, N 1.95, Al 2.31, Al 2.38", "guest_moves_Å": 6.0, "film's_largest_move_Å": 0.9, "lesser_sites_passed": 3}, {"top_eV": 1.91, "neighbours_at_the_top_Å": "N 2.01, N 2.10, Al 2.31, Al 2.35, Al 2.42, Al 2.52, N 2.54, Al 2.79", "next_site_eV": 1.23, "neighbours_there_Å": "N 1.90, N 1.97, Al 2.33, Al 2.48, Al 2.56", "guest_moves_Å": 3.0, "film's_largest_move_Å": 0.5, "lesser_sites_passed": 2}], "film's_bonds_changed_at_the_end": {"broken": {"Al–N": 2}, "made": {"Al–N": 4}}, "lasting_change_in_the_film_eV": -0.14}}, "cell 3": {"search": "7 paths that a learned potential proposed, 374 pulls and 18 bands met 134 sites and 46 converged saddles, in 13,695 force calls, of which the last 4,787 gained little or nothing.", "barrier_eV": {"r²SCAN": 3.06, "r²SCAN+rVV10": 3.07, "PBEsol": 2.84, "HSE06": 3.06, "DD-PBE0": 3.05}, "r²SCAN": {"lowest_site": {"film's_bonds_changed": {"broken": {"Al–N": 3}, "made": {"Al–N": 2}}, "neighbours_Å": "N 1.93, N 1.96, Al 2.28, N 2.37, Al 2.41, Al 3.00", "guest's_Bader_charge_e": -0.25, "cell's_moment_μB": 1.0, "guest's_Hirshfeld_moment_μB": 1.14, "highest_filled_level": {"over_the_film's_valence_edge_eV": 1.1, "share_on_the_guest": 0.7}, "film's_strain_energy_eV": 2.28, "atoms_within_3.6_Å_of_the_guest_xyz": "N -0.72 1.71 0.53; N 1.37 -1.34 -0.40; Al -1.45 -1.42 -1.04; N 0.21 1.21 -2.03; Al 1.26 -0.31 -2.04; Al 0.26 2.62 -0.87; Al 0.36 -2.79 0.17; Al -1.95 -1.46 1.76; Al 0.19 2.42 1.93; Al -2.46 1.53 1.21; Al -1.50 1.10 -2.59; Al 2.91 -1.20 0.70; N -0.41 -2.63 1.84; N -2.37 -0.49 -2.29; N -2.92 -1.66 0.18; N 1.93 1.90 2.31; N -2.46 0.16 2.59"}, "highest_top": {"distance_from_the_lowest_site_Å": 9.0, "film's_bonds_changed_since_then": {"broken": {"Al–N": 5}, "made": {"Al–N": 5}}, "neighbours_Å": "N 1.72, N 2.05, N 2.15, Al 2.25, Al 2.28, Al 2.38, Al 2.39", "guest's_Bader_charge_e": -0.37, "cell's_moment_μB": 1.0, "guest's_Hirshfeld_moment_μB": 0.91, "highest_filled_level": {"over_the_film's_valence_edge_eV": 0.84, "share_on_the_guest": 0.74}, "lowest_empty_level": {"over_the_film's_valence_edge_eV": 2.46, "share_on_the_guest": 0.55}, "film's_strain_energy_eV": 2.4, "atoms_within_3.6_Å_of_the_guest_xyz": "N 1.24 -1.19 0.09; N -1.58 0.88 0.96; N -0.04 1.89 -1.02; Al -1.67 0.94 -1.19; Al -1.15 -0.64 1.86; Al 1.34 0.80 -1.80; Al -0.30 2.23 0.80; Al 0.24 -2.59 -0.86; Al 1.71 -0.98 1.93; N 0.29 -0.59 2.99; N 1.07 2.12 2.06; N 0.44 0.04 -3.24; N -2.39 -0.32 -2.35; Al 2.71 -1.90 -0.65; Al -1.03 -1.09 -3.24"}, "hops": [{"top_eV": 3.04, "neighbours_at_the_top_Å": "N 2.17, N 2.18, N 2.25, N 2.35, N 2.42, N 2.47, Al 2.49, Al 2.50, Al 2.50, Al 2.53, Al 2.62", "next_site_eV": 0.54, "neighbours_there_Å": "N 1.88, N 1.95, N 2.12, Al 2.30, Al 2.40, Al 2.46", "guest_moves_Å": 2.5, "film's_largest_move_Å": 2.1, "lesser_sites_passed": 7}, {"top_eV": 2.54, "neighbours_at_the_top_Å": "N 1.91, Al 2.23, Al 2.23, N 2.26, N 2.28, Al 2.35, Al 2.40, N 2.45", "next_site_eV": 1.27, "neighbours_there_Å": "N 2.00, N 2.21, N 2.24, Al 2.29, Al 2.39, Al 2.48, Al 2.56, Al 2.89", "guest_moves_Å": 3.5, "film's_largest_move_Å": 0.5, "lesser_sites_passed": 3}, {"top_eV": 2.16, "neighbours_at_the_top_Å": "N 2.03, N 2.11, N 2.17, Al 2.25, Al 2.35, Al 2.45, Al 2.51, Al 2.53, Al 3.00", "next_site_eV": 0.75, "neighbours_there_Å": "N 1.89, N 2.01, N 2.33, Al 2.36, Al 2.37, Al 2.54", "guest_moves_Å": 1.7, "film's_largest_move_Å": 1.8}, {"top_eV": 2.56, "neighbours_at_the_top_Å": "N 1.77, N 1.94, Al 2.27, Al 2.45, Al 2.45, Al 2.73", "next_site_eV": 1.12, "neighbours_there_Å": "N 1.81, N 1.89, Al 2.36, Al 2.43, Al 2.63", "guest_moves_Å": 4.1, "film's_largest_move_Å": 2.2, "lesser_sites_passed": 6}, {"top_eV": 3.06, "neighbours_at_the_top_Å": "N 1.72, N 2.05, N 2.15, Al 2.25, Al 2.28, Al 2.38, Al 2.39", "next_site_eV": 0.68, "neighbours_there_Å": "N 2.01, N 2.05, Al 2.26, Al 2.32, Al 2.39, N 2.49, Al 2.72", "guest_moves_Å": 4.3, "film's_largest_move_Å": 2.3, "lesser_sites_passed": 5}, {"top_eV": 2.36, "neighbours_at_the_top_Å": "N 2.01, N 2.07, Al 2.20, N 2.21, Al 2.31, Al 2.31, N 2.54", "next_site_eV": 2.01, "neighbours_there_Å": "N 2.02, N 2.20, N 2.31, Al 2.35, N 2.37, N 2.38, Al 2.47, Al 2.48, Al 2.54", "guest_moves_Å": 3.1, "film's_largest_move_Å": 1.1, "lesser_sites_passed": 3}], "film's_bonds_changed_at_the_end": {"broken": {"Al–N": 2}, "made": {"Al–N": 3}}, "lasting_change_in_the_film_eV": -0.69}}}, "doubts": ["Some of these results are doubtful; see the notes after them."], "notes_on_the_results": {"doubts": ["In cell 1 the guest leaves the film damaged, so a lower way probably exists, which may be a collective one."]}, "run_times": ["further relaxations at one charge, in r²SCAN at the searches' cutoff, in our DFT code, 3 runs (109 atoms): 1,274 to 2,118 s each on 16 vCPUs (Intel Xeon, Intel Xeon 6975P-C).", "a stretch of the search for hops, in r²SCAN at the searches' cutoff, in our DFT code, 7 runs (109 atoms): 7 to 8,609 s each on 16 vCPUs (AMD EPYC 9R45, Intel Xeon).", "searches for saddles and their ends with a learned potential, and not DFT, 6 runs (109 atoms): 180 to 383 s each on one shared H100.", "saddles from proposed paths, in r²SCAN at the searches' cutoff, in our DFT code, 3 runs (109 atoms): 5,379 to 6,226 s each on 16 vCPUs (Intel Xeon).", "a stretch of the search for hops, in r²SCAN at the searches' cutoff, in our DFT code, 3 runs (109 atoms): 694 to 1,760 s each on one H100.", "bands that could complete a lower chain, in r²SCAN at the searches' cutoff, in our DFT code, 3 runs (109 atoms): 25 to 103 s each on one H100.", "single points in r²SCAN, with the search for lower states, in our DFT code, 12 runs (108 to 109 atoms): 61 to 1,482 s each on 8 vCPUs (AMD EPYC, AMD EPYC 9755, Intel Xeon).", "single points in r²SCAN, then r²SCAN+rVV10, then PBEsol, with the search for lower states, in our DFT code, 8 runs (109 atoms): 156 to 705 s each on 8 vCPUs (AMD EPYC, Intel Xeon).", "single points in HSE06, then DD-PBE0, with the search for lower states, in our DFT code, 3 runs (109 atoms): 32 to 38 s each on one H100.", "single points in HSE06, then DD-PBE0, with the search for lower states, in our DFT code, 5 runs (109 atoms): 407 to 939 s each on 16 vCPUs (AMD EPYC, Intel Xeon).", "relaxations of the film with the guest taken out, in r²SCAN at the searches' cutoff, in our DFT code, 3 runs (108 atoms): 345 to 1,111 s each on 4 vCPUs (Intel Xeon)."]}